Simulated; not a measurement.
{"formula": "Cu2NiSn", "space_group": "P4/mmm", "property": "Mössbauer parameters", "of": {"nucleus": "119Sn"}, "method": {"name": "r²SCAN", "program": "dft", "known_error": "In our tests its isomer shifts missed 27 measured ones by 0.12 mm/s on average, and its splittings were typically a quarter off, and too large for tin(II)."}, "notes": ["The parameters are for atoms at rest. Velocities are for the γ ray of 23.87 keV. The splitting has the sign of eQVzz, for the excited level's tabulated quadrupole moment Q of −132 mb (Stone, IAEA, INDC(NDS)-0833, 2021).", "The isomer shift is against CaSnO₃ or SnO₂, from the density at the nucleus by a straight line that is fitted to the measured shifts of 27 sites. How well it ranks similar crystals hasn't been tested.", "Spin–orbit coupling is left out, which can move the gradients at and beside Sn. In our tests it moved some heavy elements' by next to nothing, and Bi's in Bi₂Se₃ by over half."], "structure": {"cell": {"a": 3.703, "c": 3.919}, "sites": [["Cu", "2e", 0, 0.5, 0.5], ["Ni", "1a", 0, 0, 0], ["Sn", "1c", 0.5, 0.5, 0]], "relaxed_in": "r²SCAN", "starting_structure": "a calculated one from the Alexandria database"}, "values": {"sites": {"Sn": {"isomer_shift_mm_per_s": 1.43, "quadrupole_splitting_mm_per_s": -0.36, "Vzz_1e21_V_per_m2": 4.32, "asymmetry": 0, "Vzz_axis": "along c"}}}, "ground_state": {"method": "r²SCAN", "program": "dft", "energy_above_hull_meV_per_atom": 107, "magnetic_order": "none"}, "notes_on_the_results": {"notes": ["By Löwdin's projections, Sn's valence shell holds 1.49 s and 3.25 p electrons, of which the p orbital along the axis of Vzz holds 1.11 electrons, and the two across it 1.07 each on average. These counts move charge from anions to cations, so they compare only between sites with like neighbours, and to about 0.03 electron. In our tests an imbalance of under 0.2 electron followed the gradient poorly. In a few test crystals an s electron was worth about +3.6 mm/s of shift, and a p electron −0.4."]}, "run_times": {"this_property": ["r²SCAN single point with electric field gradients (4 atoms, 18,000 k-points): 28 s on 16 vCPUs (Intel Xeon).", "r²SCAN single point with electric field gradients (4 atoms, 7,168 k-points): 29 s on 4 vCPUs (Intel Xeon).", "r²SCAN single point (4 atoms, 3,920 k-points): 38 s on 4 vCPUs (Intel Xeon).", "Together these used 12 vCPU-minutes."]}}